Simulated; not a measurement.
{"formula": "Ge3Sb2O9", "space_group": "P6_3/m", "property": "point defect", "of": {"defect": "Sb vacancy"}, "method": {"name": "r²SCAN+rVV10 supercell at one k-point, searched from several starting structures in PBEsol, corrected for its size, and set against HSE06's band edges", "program": "VASP 6.6.1, with our DFT code for the band edges and the permittivity, and pydefect 0.10.1 for the correction"}, "notes": ["Charges from +1 to −3 were calculated, in a supercell of 84 atoms whose images lie 9.5 Å apart. There, at one mean-value k-point, away from Γ, VASP relaxed eight defect structures with PBEsol, and then, with r²SCAN+rVV10, the best at each charge that the defect held. A relaxation stops, often at its first step in the second functional, once it is predicted to gain under 4 meV more in the first or 8 meV in the second, and that gain is counted. One that runs out of steps may have up to 50 meV left. The size correction (after Kumagai and Oba) uses a static permittivity of 6.8 to 9.0 by axis.", "The remaining notes are on the crystal's structure and ground state.", "The gap in r²SCAN+rVV10 is typically 20 to 30% too narrow, by our tests."], "caution": "Some of these results are doubtful; see the notes after them.", "values": {"stable_charges": null, "transition_levels": null, "formation_energy_with_fermi_level_at_valence_band_top_eV": null, "formation_energy_with_fermi_level_in_mid_gap_eV": null}, "structure": {"cell": {"a": 7.061, "c": 9.54}, "sites": [["Ge", "6h", 0.0815, 0.29, 0.25], ["Sb", "4f", "1/3", "2/3", 0.5184], ["O", "6h", 0.2649, 0.1917, 0.25], ["O", "12i", 0.0976, 0.433, 0.0985]], "relaxed_in": "r²SCAN+rVV10", "starting_structure": "a measured one from the Crystallography Open Database"}, "ground_state": {"method": "r²SCAN+rVV10", "program": "our DFT code", "energy_above_hull_meV_per_atom": 54, "magnetic_order": "none"}, "notes_on_the_results": {"notes": ["The band edges are HSE06's, by our DFT code, 4.5 eV apart. Aligned by the mean electrostatic potential, HSE06's valence-band top lies 0.50 eV below r²SCAN+rVV10's, and its conduction-band bottom 0.37 eV above r²SCAN+rVV10's, whose gap is 3.60 eV with the supercell's settings. These values leave out spin–orbit coupling, which narrows the ground state's gap by 0.02 eV. Unless it is said below, a deep level stays put while those edges move, so its depth changes by that edge's shift.", "The defect's levels aren't settled, since at a charge of −1 the whole cell rearranged. Started from the same rearrangement, the perfect supercell gains nothing that matters in PBEsol, so the rearrangement is the defect's own, and reaches too far for this cell.", "The study goes on without counting those runs of the defect, so none of the numbers below is settled. That leaves no calculated state at a charge of −1, though one there may be stable. It may lie far lower, so any formation energy below may be far too high, and any charge beyond those that were calculated is a guess. As the Fermi level rises through the gap, the defect's charge goes from 0 to −1, then −2, then −3. (0/−1) isn't settled: at a charge of 0, a further hole may well be held like the one before it, but this method can't show by how much. (−1/−2) isn't settled: at a charge of −1, a state that holds its hole may be missing. (−2/−3) lies 1.98 eV above the valence-band top and 2.49 eV below the conduction-band bottom: its hole traps itself on and around one Sb (one with 4 O neighbours). That comes from the closed shell's own orbital, counted from the band edge, which avoids the self-interaction that spreads such a carrier. This level moves with that edge, so HSE06's shift is no part of its depth. It isn't known whether the defect can turn positive.", "At a charge of −3, its 3 nearest O (at first 2.00 Å away) move about 0.25 Å outwards. At a charge of −2 the defect has the trapped hole. 33% of its orbital is on one Sb, with 38% in all on two O nearby. The Sb's 4 bonds to O, of 2.00 to 2.18 Å, shorten by between 0.05 and 0.12 Å. At one O, the angle between its two bonds opens from 117° to 128°.", "Formation energy, not settled: 4.40 eV with the Fermi level in mid-gap (8.63 eV or less at the valence-band top and −2.30 eV at the conduction-band bottom), under the conditions of growth that favour the defect most, with a chemical potential, counted from the element at 0 K, of −0.35 eV for Sb, in equilibrium with solid Sb₂O₃ from the Materials Project and solid SbO₂ from the Materials Project. Under the conditions that favour it least, it costs 0.35 eV more. Where the energy is below zero, the defect would form until it had moved the Fermi level. These energies put the crystal 54 meV per atom above its competing phases of other formulas, so it is taken as level with them, which narrows the chemical potentials' range or fixes them.", "At a charge of −2 the defect can capture an electron from the conduction-band bottom, which frees 2.49 eV. Its luminescence isn't settled, since its levels aren't, so these numbers are only for information. The atoms then move, by 6.3 amu^½ Å in mass-weighted distance, and give 0.92 eV to phonons, so the emission peaks at 1.57 eV. Of that relaxation, 0.27 eV is the correction for the cell's size, mostly for the ions' polarisation beyond it. The motion and its forces are only those within the cell. By the forces that set off that motion, the phonons' mean energy is 68 meV, and so the Huang–Rhys factor is 14. That makes the band 0.59 eV wide at half its height in the cold, and 0.63 eV at 300 K. The two states' parabolas cross 0.67 eV up, which is the classical barrier to capture without light. Any error in HSE06's gap passes into these energies.", "At a charge of +1 and −1 at least one starting structure didn't settle, or rearranged the whole cell, and is left out. At a charge of −1 or above, the vacancy's holes can bond the anions around it in many ways. So further starting structures brought those anions together, or moved one towards the empty site. The most promising new structures, if any, were also relaxed in r²SCAN+rVV10, and count where it finds them clearly lower. A still lower one isn't ruled out.", "These further numbers aren't settled. A state at a charge of −1 isn't counted, since the whole cell rearranged. If it is counted, then by r²SCAN+rVV10's own states, at −1, −2 and −3, without the trapped one, (−1/−3) lies 1.87 eV above the valence-band top, and the metastable (−1/−2) lies 1.87 eV below the conduction-band bottom. A carrier in a wide orbital is counted from its band edge there, and moves with it from r²SCAN to HSE06. The energy of so spread a hole depends on the cell. At its one k-point, the perfect crystal's highest filled level lies 0.09 eV below the valence-band top."], "on_the_method": {"known_error": "This sort of defect wasn't checked systematically, but donors' levels deeper than 0.1 eV were 0.4 eV from measured ones on average, and anion vacancies' 0.6 eV; formation energies were 0.5 eV off for Schottky and Frenkel pairs, nearly all in halides, and a like calculation of neutral oxygen vacancies was 0.8 eV off."}}, "run_times": {"this_property": ["Our DFT code, r²SCAN single point (28 atoms, 48 k-points): 13 s on 4 vCPUs (AMD EPYC).", "Our DFT code, r²SCAN single point (28 atoms, 108 k-points): 10 s on 16 vCPUs (AMD EPYC).", "Our DFT code, r²SCAN single point with band energies, 3 runs (28 atoms, 48 k-points): from 8 s (bands at 14 k-points) to 14 s (bands at 39 k-points) on 16 vCPUs (AMD EPYC), summing to 31 s.", "Our DFT code, HSE06 single point with band energies (28 atoms, 18 k-points, bands at 1 k-point): 85 s on 16 vCPUs (Intel Xeon).", "Our DFT code, r²SCAN single point with band energies (28 atoms, 48 k-points, bands at 4 k-points): 11 s on 4 vCPUs (AMD EPYC).", "Our DFT code, r²SCAN DFPT Γ-point phonons, permittivity and Born charges with their ground state (28 atoms, 48 k-points, further k-points of its own for the field's response): 7 s on one H100 GPU.", "pydefect, finite-size charge corrections, 19 runs: 2 to 5 s each on 4 vCPUs, summing to 52 s.", "Its runs, timed or not, include those on the perfect crystal, and any on an element, but not those behind its hull of competing phases."]}}